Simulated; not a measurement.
{"title": "Selective deposition: binding and first reactions of Mn(iPr-amd)₂ [bis(N,N'-diisopropylacetamidinato)manganese] on amorphous SiO₂ with 4.1 OH per nm²", "notation": "A star marks what is bound to the surface. iPr-amd is N,N'-diisopropylacetamidinato.", "series": [{"series": "Selective deposition: Mn(iPr-amd)₂ [bis(N,N'-diisopropylacetamidinato)manganese] on each surface", "what_changes": "the surface"}, {"series": "Selective deposition: each precursor on amorphous SiO₂ with 4.1 OH per nm²", "what_changes": "the precursor"}], "method": {"slab": "The slab was cut from a glass that the learned potential PET-MAD-S 1.6 quenched from the melt, and that r²SCAN+rVV10 relaxed to zero stress. Its lower part is held, and the cut bonds there are capped with H or OH. That potential chose which silanols to condense, and annealed the top, and r²SCAN+rVV10 then chose among several forms. For this record DFT relaxed all but the 34 held atoms of the slab's 101 (Si₂₉H₁₂O₆₀), in a periodic cell of 12.05 by 12.04 Å at 91° (1.45 nm²) that is 32.5 Å high.", "dft": "Plane-wave PAW DFT, with a cutoff of 540 eV (around which the plane waves fade out), the Γ point alone, Gaussian smearing of 0.01 eV and a dipole correction. Each gas is one molecule in a box, at the same cutoff. Structures were converged on r²SCAN+rVV10's own forces, to 0.03 eV/Å unless a doubt says otherwise, by our optimiser, in which a learned potential only chooses the next point. Each energy is then a single point with a search for lower electronic states, magnetic ones included. The values in HSE06-D3(BJ), optB88-vdW, rev-vdW-DF2 and ωB97M-V are such single points on r²SCAN+rVV10's structures, and not those methods' own minima or saddles.", "search_for_poses": "Poses of the whole molecule were proposed by the learned potential PET-MAD-S 1.6.0 and another learned potential, from 240 starts and by brief heating. DFT relaxed 7 of the lowest. The bound state is the lowest that stayed whole, of those and of the reactions' own starts, and a lower one may exist.", "search_for_reactions": "The sorts of reaction were chosen by rule, from the molecule's groups and the face's sites. Each was searched with the potential PET-MAD (PET-MAD-S 1.6, learned from r²SCAN without spin), with D3(BJ) added, from many docked starts at a few sites of each kind and from the lowest poses, by climbing from half-made bonds and by driving them. A second search with a learned potential proposed further paths. DFT followed the likeliest paths of the likeliest sorts, going by their tops and by how firmly their products are held. A product is its own path's, and a lower one may lie at another site. No barrier was searched for between the gas, the bound state and a path's own start. A lower path, or another reaction altogether, may exist.", "warnings": "The optimiser's points go through the program's interface for dynamics, which can warn of a trajectory's energy whenever the search jumps to an unrelated structure. A real change of electronic state at a given structure shows against its single point, and is then listed as a doubt.", "states": "All of these are r²SCAN+rVV10's, unless a key names another method. An atom's number is its place in the cell, and a bonded neighbour is any atom within about 1.3 times the sum of the covalent radii, which at a saddle can be a mere contact. Energies count from the surface before the step, with any arriving gas far away. An imaginary wavenumber is from DFT's curvature along a direction that the optimiser's model gave, so its size is a lower limit. Atoms' moments are Hirshfeld's. A slab's gap and edges are those of the whole thin slab at its k-points, surface states and underside included, so they aren't the material's own. Where a molecule has no bound empty level, its LUMO is a state of its box. The dipole is the whole cell's, and is positive where its positive end is on top. Positions are those of the molecule and the atoms that hold it, with the vacuum along +z."}, "known_errors": ["This method's transition states missed our check against measurements: r²SCAN+rVV10 put 18 of 19, mostly of small molecules on silicon and metals, lower against the gas than experiments do, and was off by 0.38 eV on average (76% of their mean size, or 3.7 decades in a rate at 250 °C), and rev-vdW-DF2 by 0.30 eV (59%). A second check judged r²SCAN+rVV10's mean errors by pass marks that we fixed beforehand. Its measurements are mostly of small molecules, and its desorptions mostly of weakly bound ones, near 200 K. The 55 free-energy barriers to desorption from metals were 22% off, mostly too high, which passes, but is no better than guessing one value for all (rev-vdW-DF2 was 30% off, mostly too low, and misses). Without Au and Ag r²SCAN+rVV10's error is 32%, which would miss. The 31 on bare oxides and graphite were 18% off, which passes (rev-vdW-DF2 was 29% off, and misses). The 20 prefactors of desorption were 1.5 decades off, mostly too high, which only just passes, but is no better than guessing one value for all. The 16 free-energy barriers to a first reaction on metals were 26% off, mostly too low, which misses (rev-vdW-DF2 was 26% off, mostly too low, and misses). The 14 free-energy barriers to a layer's decomposition on metals were 51% off, mostly too high, which misses, and is no better than guessing one value for all (rev-vdW-DF2 was 50% off, and misses). The worst was four times too high, in a perfect layer that left its fragments no free site, and 3 more layers gave no value. The 10 chances that a precursor reacts at a collision were 4.2 decades off, too high in 8, which misses, and is no better than guessing one value for all (rev-vdW-DF2 was 4.0 decades off, too high in 8, and misses). About half of those references are our estimates from the dose that saturates a face, whereas the calculation is for its best site. The 12 chances that H₂ or CH₄ reacts at a collision with a metal were 1.6 decades off, too high in 12, which passes (rev-vdW-DF2 was 1.0 decades off, too high in 10, and passes). The 43 full layers' densities were 27% off, which misses. On metals the outcome was right for 42 of 43 molecules that react on heating, and 18 of 27 that leave whole, which misses. Another 5 of its slowest cases hadn't ended. No rate was checked for a precursor of Mo, Ru or Hf, on a native oxide, or for any precursor on a layer.", "In r²SCAN+rVV10, 39 bound states moved by 0.02 eV on average (1% of the binding), and by 0.2 eV at most. The tops of 34 fastest reactions moved by 0.11 eV (11% of the barrier): four were lower by 0.1 to 0.5 eV, and three were higher, the worst by 0.8 and 1.2 eV. Once a slower reaction's top fell by 0.5 eV, which made it the fastest. Both searches share their potentials and their rules for sites, so they can miss the same path.", "Outside the rates, energies are electronic ones, extrapolated to no smearing, with no zero-point, thermal or entropy terms and no spin–orbit coupling. They hold for this slab and coverage, and the slab's size wasn't varied for this case.", "The face is one ideal slab, without steps, defects or impurities other than any that its description names, and it carries one such molecule in each cell.", "These are calculated steps on ideal slabs, and no forecast of whether or where a film grows, even where the methods agree. A rule that we built on such steps called 22 of 50 published cases of selective deposition rightly (44%), where always saying “no selectivity” gets 25.", "The SiO₂ slab isn't in its lowest form. The values here count from the slab as it was prepared, unless they say otherwise."], "doubts": ["This is one patch of 1.5 nm² of one glass, whose sites differ from each other and from other patches'. It has strained small rings, and hollows about 5 Å deep."], "binding": {"value": {"quantity": "adsorption energy, which is negative where it binds. With its sign turned it's the barrier to desorption, if none lies in the way of adsorption", "eV": {"r²SCAN+rVV10": -1.78, "HSE06-D3(BJ)": -1.9, "optB88-vdW": -2.07, "rev-vdW-DF2": -1.53, "ωB97M-V": -1.85}, "agreement": "The slab's 5 methods with dispersion agree on the sign, and span 0.54 eV, or 30% of r²SCAN+rVV10's value."}, "relaxed_poses_above_the_lowest_in_r²SCAN+rVV10_eV": "0.00 (it reacted), 0.32, 0.56, 0.59, 0.77, 0.99, 1.08. These are the relaxations' own energies, before any search for a lower magnetic state.", "held_by": "1 bond between its Mn and the face's O and 2 hydrogen bonds between its N and the face's H", "shortest_distances_Å": {"its Mn to the face's O": 2.21, "its N to the face's H": 1.55}, "its_most_stretched_bond": "Mn–N, by 10%", "states": {"the surface alone": {"bonded_neighbours_Å": {"O94": "H95 0.97, Si72 1.60", "H97": "O96 0.97"}, "bader_charges_e": {"O94": -1.48, "H97": 0.64}, "gap_eV": {"r²SCAN+rVV10": 6.22, "HSE06-D3(BJ)": 7.34}, "band_edges_from_the_vacuum_eV": {"r²SCAN+rVV10": {"highest_filled": -8.15, "lowest_empty": -1.93}, "HSE06-D3(BJ)": {"highest_filled": -9.09, "lowest_empty": -1.75}}, "dipole_e_Å": -0.49}, "the free molecule": {"bonded_neighbours_Å": {"Mn102": "N133 2.09, N109 2.09, N136 2.09, N106 2.09", "N133": "C134 1.33, C131 1.45, Mn102 2.09"}, "bader_charges_e": {"Mn102": 1.39, "N133": -1.34}, "moments_muB": {"molecule": 5.0, "Mn102": 4.55}, "homo_lumo_gap_eV": {"r²SCAN+rVV10": 3.2, "HSE06-D3(BJ)": 4.22}}, "the bound molecule": {"bonded_neighbours_Å": {"O94": "H95 0.99, Si72 1.64, Mn102 2.21", "H97": "O96 1.07", "Mn102": "N106 2.11, N133 2.17, N136 2.18, N109 2.30, O94 2.21", "N133": "C134 1.37, C131 1.46, Mn102 2.17"}, "bader_charges_e": {"O94": -1.51, "H97": 0.61, "Mn102": 1.44, "N133": -1.27, "sum over the atoms from the gas": 0.22}, "moments_muB": {"cell": 5.0, "Mn102": 4.57}, "gap_eV": {"r²SCAN+rVV10": 2.94, "HSE06-D3(BJ)": 4.29}, "dipole_e_Å": 0.29}}, "vibrations": {"method": "r²SCAN+rVV10, harmonic, with imaginary wavenumbers written as negative", "moving_atoms": "C16H37MnN4O", "zero_point_energy_less_the_reactants_eV": 0.02, "wavenumbers_per_cm": [3223, 3137, 3132, 3130, 3117, 3111, 3109, 3108, 3106, 3103, 3101, 3100, 3097, 3096, 3095, 3093, 3089, 3088, 3087, 3080, 3076, 3035, 3031, 3026, 3023, 3020, 3018, 3017, 3015, 3011, 3004, 2995, 2983, 2972, 2913, 2203, 1875, 1571, 1545, 1503, 1499, 1499, 1493, 1491, 1489, 1486, 1485, 1483, 1482, 1480, 1477, 1475, 1474, 1473, 1471, 1469, 1468, 1467, 1464, 1406, 1402, 1399, 1397, 1395, 1389, 1383, 1381, 1380, 1376, 1375, 1362, 1357, 1356, 1351, 1343, 1341, 1339, 1336, 1328, 1290, 1266, 1218, 1209, 1192, 1190, 1184, 1181, 1175, 1165, 1150, 1148, 1142, 1137, 1130, 1123, 1064, 1058, 1040, 1037, 1028, 1025, 1015, 951, 949, 949, 947, 936, 928, 923, 923, 922, 918, 888, 885, 833, 827, 809, 806, 760, 730, 645, 628, 582, 577, 549, 548, 511, 489, 462, 458, 454, 443, 425, 399, 382, 377, 370, 330, 316, 314, 309, 305, 293, 285, 279, 268, 266, 258, 239, 234, 230, 227, 197, 192, 183, 162, 146, 144, 132, 130, 126, 109, 105, 104, 90, 84, 78, 74, 68, 67, 57, 54, 53, 45, 42, 39, 26]}, "positions_Å": "Si72 8.25 6.57 14.73; O94 7.22 7.72 15.25; H95 7.22 8.63 14.85; O96 8.21 5.37 15.81; H97 7.93 5.67 16.79; Mn102 6.48 7.89 17.32; C103 3.18 10.14 18.04; C104 4.29 9.78 19.02; C105 3.91 8.56 19.86; N106 5.54 9.49 18.34; C107 6.49 10.38 18.18; C108 6.38 11.79 18.69; N109 7.55 9.93 17.46; C110 8.87 10.53 17.67; C111 9.32 10.48 19.13; C112 9.86 9.77 16.80; H113 3.45 11.00 17.43; H114 3.00 9.30 17.36; H115 2.25 10.36 18.57; H116 4.43 10.63 19.71; H117 4.68 8.35 20.60; H118 3.80 7.69 19.21; H119 2.96 8.72 20.38; H120 5.46 12.24 18.30; H121 7.22 12.40 18.36; H122 6.33 11.83 19.78; H123 8.87 11.58 17.34; H124 10.32 10.89 19.24; H125 9.34 9.44 19.47; H126 8.65 11.03 19.78; H127 10.88 10.14 16.93; H128 9.60 9.82 15.74; H129 9.87 8.71 17.08; C130 7.57 6.55 20.55; C131 8.13 5.81 19.34; C132 9.56 6.24 19.05; N133 7.31 6.06 18.15; C134 6.10 5.43 17.99; C135 5.77 4.15 18.69; N136 5.33 6.05 17.13; C137 4.20 5.40 16.47; C138 2.91 6.15 16.78; C139 4.49 5.38 14.97; H140 6.54 6.26 20.76; H141 8.17 6.36 21.44; H142 7.58 7.63 20.35; H143 8.14 4.73 19.55; H144 9.99 5.68 18.21; H145 9.58 7.30 18.79; H146 10.20 6.08 19.92; H147 6.08 4.20 19.74; H148 4.71 3.94 18.65; H149 6.32 3.32 18.23; H150 4.10 4.37 16.81; H151 2.07 5.70 16.25; H152 2.69 6.13 17.85; H153 3.00 7.19 16.47; H154 5.42 4.84 14.76; H155 4.58 6.39 14.58; H156 3.68 4.88 14.43"}, "reactions": [{"sort": "exchange of its iPr-amd with the face's O–H", "equation": "O–H* + Mn(iPr-amd)₂ → O–Mn(iPr-amd)* + HiPr-amd", "reacting_bonds": {"where_the_path's_search_began": "at an OH bonded to one Si, with that group's own hydrogen", "bonds_to_form": ["H93–N106", "Mn102–O92"], "bonds_to_break": ["O92–H93"], "bonds_free_to_break_or_stay": ["Mn102–N106", "Mn102–N109"]}, "outcome": "No barrier was found along this path. DFT followed it downhill to the reacted state. It starts 0.40 eV below the reactants apart, with the gas's nearest atom 2.4 Å from one of the surface's. The product has a lower form, which a learned potential found and DFT relaxed, and the way to it wasn't calculated.", "values": [{"quantity": "reaction energy with all the products on the surface, from the reactants apart", "eV": {"r²SCAN+rVV10": -2.23, "HSE06-D3(BJ)": -2.38, "optB88-vdW": -2.6, "rev-vdW-DF2": -2.09, "ωB97M-V": -2.35}, "agreement": "The slab's 5 methods with dispersion agree on the sign, and span 0.51 eV, or 23% of r²SCAN+rVV10's value."}, {"quantity": "reaction energy with the by-product in the gas, from the reactants apart", "eV": {"r²SCAN+rVV10": -0.43, "HSE06-D3(BJ)": -0.51, "optB88-vdW": -0.6, "rev-vdW-DF2": -0.42, "ωB97M-V": -0.45}, "agreement": "The slab's 5 methods with dispersion agree on the sign, and span 0.18 eV, or 42% of r²SCAN+rVV10's value."}, {"quantity": "the same, with the product in its settled form", "eV": {"r²SCAN+rVV10": -0.64, "HSE06-D3(BJ)": -0.8, "optB88-vdW": -0.88, "rev-vdW-DF2": -0.63, "ωB97M-V": -0.72}, "agreement": "The slab's 5 methods with dispersion agree on the sign, and span 0.25 eV, or 39% of r²SCAN+rVV10's value."}, {"quantity": "desorption energy of the by-product, which includes the surface's relaxation afterwards, with no barrier searched for", "eV": {"r²SCAN+rVV10": 1.8, "HSE06-D3(BJ)": 1.87, "optB88-vdW": 1.99, "rev-vdW-DF2": 1.67, "ωB97M-V": 1.89}, "agreement": "The slab's 5 methods with dispersion agree on the sign, and span 0.32 eV, or 18% of r²SCAN+rVV10's value."}], "states": [{"state": "the path's start", "is": "no minimum, but the point from which DFT's free relaxation began, as the potential's search placed it", "energy_eV": -0.4, "lengths_Å": {"H93–N106": 3.59, "Mn102–O92": 5.19, "O92–H93": 0.96, "Mn102–N106": 2.1, "Mn102–N109": 2.09}}, {"state": "the path's end", "is": "a minimum", "energy_eV": -2.23, "lengths_Å": {"H93–N106": 1.03, "Mn102–O92": 1.96, "O92–H93": 1.98, "Mn102–N106": 3.2, "Mn102–N109": 2.16}, "bonded_neighbours_Å": {"O92": "Si71 1.58, Mn102 1.96", "H93": "N106 1.03", "Mn102": "O92 1.96, N133 2.08, N136 2.12, N109 2.16", "N106": "H93 1.03, C107 1.38, C104 1.49", "N109": "C107 1.29, C110 1.47, Mn102 2.16"}, "bader_charges_e": {"O92": -1.59, "H93": 0.46, "Mn102": 1.43, "N106": -1.21, "N109": -1.31}, "moments_muB": {"cell": 5.0, "Mn102": 4.52}, "gap_eV": {"r²SCAN+rVV10": 2.72, "HSE06-D3(BJ)": 3.9}, "dipole_e_Å": 0.29}, {"state": "the surface after the step", "is": "a minimum", "lengths_Å": {"Mn102–O92": 1.87}, "bonded_neighbours_Å": {"O92": "Si71 1.58, Mn102 1.87", "Mn102": "O92 1.87, N136 2.02, N133 2.07, C134 2.44"}, "bader_charges_e": {"O92": -1.57, "Mn102": 1.38}, "moments_muB": {"cell": 5.0, "Mn102": 4.61, "O92": 0.11}, "gap_eV": {"r²SCAN+rVV10": 2.6, "HSE06-D3(BJ)": 3.76}, "band_edges_from_the_vacuum_eV": {"r²SCAN+rVV10": {"highest_filled": -4.7, "lowest_empty": -2.1}, "HSE06-D3(BJ)": {"highest_filled": -5.41, "lowest_empty": -1.65}}, "dipole_e_Å": -0.02}, {"state": "the leaving gas", "is": "a molecule of C₈H₁₈N₂", "lengths_Å": {"H93–N106": 1.01}, "bonded_neighbours_Å": {"H93": "N106 1.01", "N106": "H93 1.01, C107 1.37, C104 1.46", "N109": "C107 1.28, C110 1.45"}, "bader_charges_e": {"H93": 0.38, "N106": -1.21, "N109": -1.27}, "homo_lumo_gap_eV": {"r²SCAN+rVV10": 4.93, "HSE06-D3(BJ)": 5.2}}, {"state": "the settled product", "bonded_neighbours_Å": {"O92": "Si71 1.58, Mn102 1.88", "Mn102": "O92 1.88, N133 2.04, N136 2.06, C134 2.47"}, "bader_charges_e": {"O92": -1.57, "Mn102": 1.39}, "moments_muB": {"cell": 5.0, "Mn102": 4.61}, "gap_eV": {"r²SCAN+rVV10": 2.58, "HSE06-D3(BJ)": 3.66}, "dipole_e_Å": -0.19}], "positions_Å": {"the surface after the step": "Si71 10.33 0.74 14.54; O92 11.22 0.98 15.82; Mn102 12.08 0.17 17.27; C130 9.69 -2.56 17.08; C131 10.73 -2.77 18.18; C132 10.04 -2.86 19.54; N133 11.66 -1.66 18.14; C134 12.89 -1.69 18.63; C135 13.52 -2.93 19.18; N136 13.52 -0.51 18.52; C137 14.89 -0.26 18.91; C138 15.86 -0.67 17.82; C139 15.04 1.23 19.23; H140 10.17 -2.53 16.10; H141 8.95 -3.35 17.08; H142 9.18 -1.61 17.25; H143 11.26 -3.72 17.99; H144 10.75 -2.99 20.36; H145 9.48 -1.94 19.73; H146 9.34 -3.70 19.57; H147 13.68 -3.64 18.36; H148 14.48 -2.73 19.65; H149 12.87 -3.42 19.90; H150 15.12 -0.82 19.83; H151 16.90 -0.49 18.11; H152 15.76 -1.73 17.57; H153 15.67 -0.10 16.91; H154 14.35 1.53 20.02; H155 14.82 1.82 18.34; H156 16.06 1.46 19.54"}}], "rates": {"about": "Rates are by transition-state theory, from each named method's energies on r²SCAN+rVV10's structures, with a value for each temperature. The spread is the range of the methods' logarithms. rev-vdW-DF2 and optB88-vdW are close kin, so their agreement shows little. Gases are ideal, with their translation, rigid rotation, symmetry number and spin. Calculated vibrations are r²SCAN+rVV10's harmonic ones, of the whole molecule and of the surface's light atoms that it engages. A small imaginary one counts as real, and any under 50 cm⁻¹ is raised to that. Every site is taken to cover 0.2 nm², to match the calculated one, to ignore its neighbours and to trap each molecule that strikes it while it's empty. Desorption follows from that by detailed balance. “At once” marks a constant over kT/h, about 10¹³ s⁻¹, where this theory fails and no spread is given. A reaction's rate is how fast an unreacted site is converted for good, if that were its only reaction. A product can fall back until its by-product leaves, or until a further step uses it up, which is assumed to take a second. Only the time that a site spends unreacted is counted, so a rate can exceed that step's. A reaction with no barrier, whose product lies below the bound molecule, is taken straight from the gas, with no wait as that molecule, so its rate is an upper limit. The rate includes the wait for a molecule, so it can't exceed the collisions, and methods that all reach that limit may still differ on the barrier. Tunnelling, other conformers and a weakly bound molecule's free gliding are left out, so the spread isn't the whole error. These are single steps on an ideal face, and not rates of growth.", "celsius": [150, 250, 350, 450], "gas_pressure_Pa": 10, "log10_collisions_with_a_site_per_second": [4.1, 4.1, 4.1, 4.0], "the_whole_molecule": {"vibrations": "calculated", "entropy_of_adsorption_J_per_mol_K_at_250_C_and_1_bar": -263, "desorption": {"log10_prefactor_per_second_at_250_C": 21.6, "arrhenius_activation_energy_eV_at_250_C": {"r²SCAN+rVV10": 1.78, "rev-vdW-DF2": 1.52, "optB88-vdW": 2.06, "HSE06-D3(BJ)": 1.9, "ωB97M-V": 1.84}, "log10_rate_constant_per_second": {"r²SCAN+rVV10": [0.4, 4.5, 7.2, 9.2], "rev-vdW-DF2": [3.5, 7.0, 9.3, 11.0], "optB88-vdW": [-2.9, 1.8, 4.9, 7.2], "HSE06-D3(BJ)": [-1.0, 3.4, 6.3, 8.4], "ωB97M-V": [-0.3, 3.9, 6.7, 8.7], "spread": [6.4, 5.2, 4.4, 3.8]}}, "log10_share_of_sites_taken_if_it_did_not_react": {"r²SCAN+rVV10": [0.0, -0.5, -3.2, -5.2], "rev-vdW-DF2": [-0.1, -2.9, -5.2, -7.0], "optB88-vdW": [0.0, 0.0, -0.9, -3.2], "HSE06-D3(BJ)": [0.0, -0.1, -2.2, -4.3], "ωB97M-V": [0.0, -0.2, -2.6, -4.7], "spread": [0.1, 2.9, 4.3, 3.8]}}, "reactions": [{"equation": "O–H* + Mn(iPr-amd)₂ → O–Mn(iPr-amd)* + HiPr-amd", "note": "No barrier was found on the path to its product, so its rate is an upper limit.", "vibrations": "calculated", "desorption_of_its_by_product": {"log10_prefactor_per_second_at_250_C": 19.8, "arrhenius_activation_energy_eV_at_250_C": {"r²SCAN+rVV10": 1.7, "rev-vdW-DF2": 1.57, "optB88-vdW": 1.89, "HSE06-D3(BJ)": 1.77, "ωB97M-V": 1.79}, "log10_rate_constant_per_second": {"r²SCAN+rVV10": [-0.4, 3.5, 6.1, 7.9], "rev-vdW-DF2": [1.2, 4.7, 7.1, 8.9], "optB88-vdW": [-2.7, 1.6, 4.5, 6.6], "HSE06-D3(BJ)": [-1.2, 2.8, 5.5, 7.5], "ωB97M-V": [-1.5, 2.6, 5.4, 7.3], "spread": [3.9, 3.1, 2.6, 2.3]}}, "log10_chance_that_a_colliding_molecule_reacts_before_it_leaves": {"r²SCAN+rVV10": [0.0, 0.0, 0.0, 0.0], "rev-vdW-DF2": [0.0, 0.0, 0.0, 0.0], "optB88-vdW": [0.0, 0.0, 0.0, 0.0], "HSE06-D3(BJ)": [0.0, 0.0, 0.0, 0.0], "ωB97M-V": [0.0, 0.0, 0.0, 0.0], "spread": [0.0, 0.0, 0.0, 0.0]}, "log10_rate_per_site_per_second": {"r²SCAN+rVV10": [4.1, 4.1, 4.1, 4.0], "rev-vdW-DF2": [4.1, 4.1, 4.1, 4.0], "optB88-vdW": [4.1, 4.1, 4.1, 4.0], "HSE06-D3(BJ)": [4.1, 4.1, 4.1, 4.0], "ωB97M-V": [4.1, 4.1, 4.1, 4.0], "spread": [0.0, 0.0, 0.0, 0.0]}}]}, "run_times": ["placing of the adsorbate's starts, by geometry alone: 12 s on 4 vCPUs (AMD EPYC).", "relaxations with a learned potential, and not DFT, 2 runs (156 atoms): 7 to 88 s each on one shared H100.", "anneals by molecular dynamics, and relaxations with a learned potential, and not DFT, 3 runs (128 to 156 atoms): 35 to 73 s each on one shared H100.", "search for poses with the learned potential PET-MAD-S 1.6.0 and D3 (156 atoms): 3,566 s on 16 vCPUs (AMD EPYC).", "r²SCAN+rVV10 relaxation, with the learned potential PET-MAD choosing the steps, 15 runs (101 to 156 atoms): 36 to 1,807 s each on 16 vCPUs (AMD EPYC, Intel Xeon).", "r²SCAN+rVV10 single point, with a search for lower electronic states, 14 runs (101 to 156 atoms): 47 to 551 s each on 16 vCPUs (AMD EPYC, Intel Xeon).", "r²SCAN+rVV10 relaxation of a molecule in the DFT code, with the learned potential PET-MAD choosing the steps (55 atoms): 188 s on 16 vCPUs (AMD EPYC).", "r²SCAN+rVV10 single point of a molecule in the DFT code, with a search for lower electronic states (55 atoms): 228 s on 16 vCPUs (Intel Xeon).", "search for the step's paths with the learned potential PET-MAD and D3(BJ) (156 atoms): 11,568 s on 16 vCPUs (Intel Xeon).", "first guesses at the step's saddles with the learned potential PET-MAD and D3(BJ) (156 atoms): 613 s on 16 vCPUs (Intel Xeon).", "searches for saddles and their ends with a learned potential, and not DFT, 3 runs (156 atoms): 52 to 213 s each on one shared H100.", "turning groups about their bonds, with no energies: 5 s on 4 vCPUs (AMD EPYC).", "checks of the proposed structures with the learned potential PET-MAD and D3(BJ) (156 atoms): 979 s on 8 vCPUs (AMD EPYC).", "r²SCAN+rVV10 search for saddles and their ends in the DFT code, with the learned potential PET-MAD choosing the steps, 2 runs (156 atoms): 2,510 to 12,042 s each on 32 vCPUs (AMD EPYC, Intel Xeon).", "r²SCAN+rVV10 relaxation of a molecule in the DFT code, with the learned potential PET-MAD choosing the steps, 2 runs (28 atoms): 57 to 72 s each on 8 vCPUs (AMD EPYC).", "r²SCAN+rVV10 single point of a molecule in the DFT code, with a search for lower electronic states, 2 runs (28 atoms): 52 to 54 s each on 8 vCPUs (AMD EPYC).", "rev-vdW-DF2 single point, with a search for lower electronic states, 4 runs (101 to 156 atoms): 30 to 223 s each on 16 vCPUs (AMD EPYC, Intel Xeon).", "optB88-vdW single point, with a search for lower electronic states, 4 runs (101 to 156 atoms): 29 to 177 s each on 16 vCPUs (AMD EPYC, Intel Xeon).", "HSE06-D3(BJ) single point, with a search for lower electronic states, 3 runs (128 to 156 atoms): 307 to 431 s each on 16 vCPUs (AMD EPYC).", "a run of the DFT code that needed more memory, 6 runs (55 to 156 atoms): 615 to 1,973 s each on 16 vCPUs (AMD EPYC, Intel Xeon).", "ωB97M-V single point, with a search for lower electronic states, 3 runs (128 to 156 atoms): 1,313 to 1,537 s each on 32 vCPUs (Intel Xeon).", "rev-vdW-DF2 single point of a molecule in the DFT code, with a search for lower electronic states (55 atoms): 89 s on 16 vCPUs (Intel Xeon).", "optB88-vdW single point of a molecule in the DFT code, with a search for lower electronic states (55 atoms): 127 s on 16 vCPUs (Intel Xeon).", "HSE06-D3(BJ) single point of a molecule in the DFT code, with a search for lower electronic states, 3 runs (28 to 55 atoms): 66 to 199 s each on 16 vCPUs (AMD EPYC, Intel Xeon).", "ωB97M-V single point of a molecule in the DFT code, with a search for lower electronic states (55 atoms): 325 s on 32 vCPUs (AMD EPYC).", "rev-vdW-DF2 single point of a molecule in the DFT code, with a search for lower electronic states, 2 runs (28 atoms): 33 to 73 s each on 8 vCPUs (AMD EPYC, Intel Xeon).", "optB88-vdW single point of a molecule in the DFT code, with a search for lower electronic states, 2 runs (28 atoms): 33 to 70 s each on 8 vCPUs (AMD EPYC, Intel Xeon).", "ωB97M-V single point of a molecule in the DFT code, with a search for lower electronic states, 2 runs (28 atoms): 120 to 277 s each on 16 vCPUs (Intel Xeon).", "HSE06-D3(BJ) single point, with a search for lower electronic states (101 atoms): 13 s on one H200.", "ωB97M-V single point, with a search for lower electronic states (101 atoms): 31 s on one H200.", "rev-vdW-DF2 single points on 2 structures in the DFT code, with a search for lower electronic states (156 atoms): 441 s on 16 vCPUs (Intel Xeon).", "optB88-vdW single points on 2 structures in the DFT code, with a search for lower electronic states (156 atoms): 166 s on 16 vCPUs (AMD EPYC).", "HSE06-D3(BJ) single points on 2 structures in the DFT code, with a search for lower electronic states (156 atoms): 796 s on 16 vCPUs (AMD EPYC).", "ωB97M-V single points on 2 structures in the DFT code, with a search for lower electronic states (156 atoms): 1,582 s on 32 vCPUs (AMD EPYC).", "rev-vdW-DF2 single points on 4 structures in the DFT code, with a search for lower electronic states (156 atoms): 1,360 s on 16 vCPUs (Intel Xeon).", "optB88-vdW single points on 4 structures in the DFT code, with a search for lower electronic states (156 atoms): 408 s on 16 vCPUs (Intel Xeon).", "HSE06-D3(BJ) single points on 4 structures in the DFT code, with a search for lower electronic states (156 atoms): 1,803 s on 16 vCPUs (AMD EPYC).", "ωB97M-V single points on 4 structures in the DFT code, with a search for lower electronic states (156 atoms): 3,109 s on 32 vCPUs (AMD EPYC).", "r²SCAN+rVV10 force constants by finite differences in the DFT code, 18 runs (55 to 156 atoms): 151 to 6,737 s each on 16 vCPUs (AMD EPYC, Intel Xeon).", "r²SCAN+rVV10 force constants by finite differences in the DFT code (28 atoms): 2,735 s on 8 vCPUs (Intel Xeon)."]}